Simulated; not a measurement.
{"formula": "Pb2ZnPuO8", "space_group": "C2/m", "property": "effective masses", "method": {"name": "r²SCAN without spin–orbit coupling or phonons, as the bare bands' conductivity masses, averaged over each edge's carriers at 300 K", "program": "The DFT code and BoltzTraP2 26.3.1", "known_error": "We have no test on magnets or on f bands, whose masses depend strongly on the functional."}, "notes": ["A carrier's mass is the harmonic mean over directions.", "The distance to the next band is the least at one k-point, among the states within 0.1 eV of the edge.", "The moments are held in their order, which a real crystal may have lost at 300 K. Another order, even of nearly the same energy, can halve or double a heavy mass.", "In reality an actinide's 5f bands are much changed by spin–orbit coupling and by correlation, which are left out, so the figures for any edge that is made of them are only a rough guide.", "The remaining notes are on the crystal's structure and ground state.", "A partly filled 5f shell has several states in r²SCAN, and a calculation can end in one that is up to 0.1 eV per atom above the lowest, with another gap and another ranking of the magnetic orders.", "r²SCAN puts the filled 5f levels of plutonium too high and the empty ones too low, so the real gap may be much wider than r²SCAN's, as it was by 1.5 to 2 eV in our tests of three dioxides.", "r²SCAN can choose the wrong magnetic order, or give one to a crystal that really has none."], "caution": "Some of these results are doubtful; see the notes after them.", "structure": {"cell": {"a": 7.356, "b": 7.102, "c": 6.462, "beta": 94.66}, "sites": [["Pb", "4i", 0.4636, 0, 0.2398], ["Zn", "2a", 0, 0, 0], ["Pu", "2c", 0, 0, 0.5], ["O", "4g", 0, 0.2994, 0], ["O", "4h", 0, 0.3097, 0.5], ["O", "4i", 0.1737, 0, 0.2453], ["O", "4i", 0.1903, 0, 0.7053]], "relaxed_in": "r²SCAN", "starting_structure": "a calculated one from the Alexandria database"}, "values": {"electron_mass_mₑ": 2.6, "electron_masses_by_direction_mₑ": {"at 2° from the normal to the ab plane": 1.0, "at 2° from a": 11, "along b": 12}, "electron_density_of_states_mass_mₑ": 5.8, "effective_density_of_conduction_states_at_300_K_per_cm3": 3.5e+20, "distance_to_the_next_conduction_band_of_its_spin_eV": 0.01, "hole_mass_mₑ": 2.9, "hole_masses_by_direction_mₑ": {"along b": 1.6, "at 3° from c": 3.2, "at 3° from the normal to the bc plane": 10}, "hole_density_of_states_mass_mₑ": 4.4, "effective_density_of_valence_states_at_300_K_per_cm3": 2.3e+20, "distance_to_the_next_valence_band_of_its_spin_eV": 0.37}, "ground_state": {"method": "r²SCAN", "program": "dft", "energy_above_hull_meV_per_atom": 72, "magnetic_order": "antiferromagnetic"}, "notes_on_the_results": {"notes": ["The gap of these bands, 1.03 eV, is well under HSE06's, 2.26, so their edges may be other states than the real ones, or have other shapes.", "The magnetic cell is twice as large as the crystal's primitive cell. That folds the bands, so the next band can be the same one, brought from another wavevector.", "The remaining notes are on the crystal's structure and ground state.", "The ground state's moments on plutonium are the spins alone, without the orbital moments that spin–orbit coupling brings. The real moments on plutonium, and their order, may be quite different, or they may vanish."]}, "run_times": {"this_property": ["r²SCAN single point with band energies, 6 runs (24 atoms, 120 k-points, spin-polarised): from 62 s (bands at 1 k-point) to 5.2 min (bands at 320 k-points) on 16 vCPUs (Intel Xeon), summing to 20 min.", "BoltzTraP2, band interpolation and Boltzmann transport (24 atoms, 14 bands, 569 irreducible k-points): 7 s on 4 vCPUs (Intel Xeon).", "Together these used 5.3 vCPU-hours."]}}